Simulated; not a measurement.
{"formula": "Ca4In3Sn", "space_group": "P4/mmm", "property": "plasma frequency and Fermi velocity", "method": {"name": "r²SCAN", "program": "The DFT code and BoltzTraP2 26.3.1", "known_error": "In our tests on 28 metals, its plasma frequencies missed the measured ones by 13% in the median and were mostly too high, most of all in the magnets Fe and FeSn, at 1.7 and 2.6 times the measured."}, "notes": ["BoltzTraP2 interpolated the bands from 4075 irreducible k-points. The sums over the Fermi surface are at 300 K, without spin–orbit coupling. The plasma frequency is Drude's, unscreened. All electrons are taken to have one mean free path λ, which isn't calculated. Correlations that make electrons heavier are left out."], "structure": {"cell": {"a": 3.851, "c": 15.265}, "sites": [["Ca", "2g", 0, 0, 0.125], ["Ca", "2g", 0, 0, 0.3763], ["In", "1c", 0.5, 0.5, 0], ["In", "2h", 0.5, 0.5, 0.2478], ["Sn", "1d", 0.5, 0.5, 0.5]], "relaxed_in": "r²SCAN", "starting_structure": "a calculated one from the Alexandria database"}, "values": {"plasma_frequency_eV": 5.62, "rms_fermi_velocity_1e5_m_per_s": 8.97, "resistivity_times_mean_free_path_1e-16_ohm_m2": 14.4, "lowest_plasma_frequency_eV": 5.28, "highest_plasma_frequency_eV": 5.78, "resistivity_times_mean_free_path_along_best_axis_1e-16_ohm_m2": 13.5, "resistivity_times_mean_free_path_along_worst_axis_1e-16_ohm_m2": 16.6}, "ground_state": {"method": "r²SCAN", "program": "dft", "energy_above_hull_meV_per_atom": 58, "magnetic_order": "none"}, "notes_on_the_results": {"notes": ["The plasma frequency is 5.78 eV in the ab plane and 5.28 along c, with a root mean square of 5.62. On their own k-mesh, these sums have 0.42 states per eV and atom at the Fermi level.", "The resistivity times λ is 13.5 × 10⁻¹⁶ Ω m² in the ab plane and 16.6 along c, with a harmonic mean of 14.4."]}, "run_times": {"this_property": ["r²SCAN single point with band energies, 2 runs (8 atoms, 196 k-points): 18 s (bands at 45 k-points) and 19 s (bands at 98 k-points) on 4 vCPUs (AMD EPYC).", "r²SCAN single point with band energies, 10 runs (8 atoms, 196 k-points): from 10 s (bands at 255 k-points) to 37 s (bands at 2,038 k-points) on 16 vCPUs (AMD EPYC), summing to 3.2 min.", "BoltzTraP2, band interpolation and Boltzmann transport, 5 runs (8 atoms, 8 bands): from 14 s (255 irreducible k-points) to 38 s (1,539 irreducible k-points) on 4 vCPUs (AMD EPYC), summing to 1.9 min.", "BoltzTraP2, band interpolation and Boltzmann transport (8 atoms, 8 bands, 4,075 irreducible k-points): 97 s on 32 vCPUs (AMD EPYC).", "Together these used 1.9 vCPU-hours."]}}